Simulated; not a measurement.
{"title": "Si dissolved in Au", "series": ["Guests in Au, on the host's site", "Si in elemental metals, on the host's site"], "method": "Plane-wave PAW DFT in our DFT code, in a neutral periodic cell of the ideal crystal, of fixed size, at 0 K, with no zero-point energy or spin–orbit coupling. The learned potential PET-MAD-S 1.6 proposed starting structures, and gives none of the values. r²SCAN relaxed them with quicker settings: a 2×2×2 k-mesh, a smearing of 0.2 eV, coarser grids, larger cores for a host's late metals, and plane waves that fade out around 390 eV. r²SCAN's energies are single points at those structures, on a 6×6×6 mesh (interpolated from a coarser one) with that cutoff at 450 eV and a search for lower electronic and magnetic states, and are extrapolated from a smearing of 0.1 eV to none. PBEsol, RPBE and optB86b-vdW gave single points on the coarse mesh, with spin only where r²SCAN has moments and with those structures stretched to each one's own lattice, and take r²SCAN's correction for the mesh.", "definitions": "A solution energy is that of putting one guest atom in the crystal, and is positive where that costs energy. The guest comes from diamond-cubic Si. A removed host atom joins the host. A relaxation volume is by how much the defect would swell a free crystal, from the cell's pressure. The strain energy is roughly what that swelling would take off the solution energy, and hasn't been taken off. A route's highest saddle includes the making of any vacancy, and so is its activation energy in equilibrium, along its easiest direction. Routes and sites that aren't listed aren't compared, and may be lower.", "known_errors": "These solution energies haven't been checked against measurements. In metals, solutes' activation energies by vacancies were on average 6% off the measured ones, and their differences 74%. That misses our mark for the differences. In tests, a final mesh 1.6 times as dense moved 9 solution energies by 0.03 eV on average (0.9% of their size, and 0.06 eV at most). Cells of twice the size moved 15 solution energies by 0.05 eV on average (1.4% of their size, and 0.19 eV at most). VASP in our DFT code's place moved 9 solution energies by 0.01 eV on average (0.3% of their size, and 0.03 eV at most).", "doubts": ["Some of these results are doubtful; see the notes after them."], "host": {"name": "Au", "structure": "face-centred cubic", "space_group": "Fm-3m (225)", "r²SCAN lattice constants, Å": [4.125, 4.125, 4.125], "r²SCAN bulk modulus, GPa": 154, "supercell": "108 sites, at least 12.37 Å from their images"}, "sites": {"on the Au site": {"solution energy, eV": {"r²SCAN": 0.97, "PBEsol": 0.28, "RPBE": 0.81, "optB86b-vdW": 0.64}, "agreement": "r²SCAN, PBEsol, RPBE and optB86b-vdW put it from 0.28 to 0.97 eV, a spread of 71% of r²SCAN's value.", "in r²SCAN": {"guest's nearest atoms' distances, Å": {"Au": [2.81, 2.82, 2.83, 2.85, 2.86, 2.87, 2.87, 2.89, 2.9, 2.92, 2.94, 2.96]}, "guest's Bader charge, e": 0.56, "guest's Bader volume, Å³": 14.0, "guest's moment, μB": 0.0, "relaxation volume, Å³": -2.0, "those distances in the perfect crystal, Å": {"Au": [2.92, 2.92, 2.92, 2.92, 2.92, 2.92, 2.92, 2.92, 2.92, 2.92, 2.92, 2.92]}, "guest's distance from the site, Å": 0.08, "largest move of a host atom, Å": 0.06, "strain energy of the fixed cell, eV": 0.0, "atoms around the guest (x y z from it, Å)": "Au -1.96 -2.01 -0.01; Au -1.96 0.03 2.02; Au -1.96 0.03 -2.05; Au 0.08 -2.01 2.02; Au -1.97 2.07 -0.01; Au 0.08 -2.01 -2.05; Au 0.08 2.05 2.01; Au 0.08 2.05 -2.03; Au 2.10 -2.00 -0.01; Au 2.11 0.03 2.02; Au 2.11 0.03 -2.05; Au 2.12 2.06 -0.01"}}}, "compared": {"each route's highest saddle over the guest on its lowest site, eV": {"by vacancies": {"r²SCAN": 0.23, "PBEsol": 0.7, "RPBE": 0.18, "optB86b-vdW": 0.56}}}, "notes_on_the_results": {"doubts": ["The route by vacancies has doubts, which its own record lists."]}, "run_times": ["r²SCAN relaxation of the perfect supercell, in our DFT code (108 atoms): 112 s on 16 vCPUs (AMD EPYC).", "r²SCAN single points at the full cutoff, on the fine mesh with a search for lower electronic states, and on the coarse mesh, in our DFT code, 2 runs (108 atoms): 39 s each on one H100.", "single points in PBEsol, RPBE, optB86b-vdW, in our DFT code, 2 runs (108 atoms): 12 to 16 s each on one H100.", "relaxations of a reference crystal or molecule in each functional, in our DFT code, 4 runs (1 to 8 atoms): 6 to 14 s each on 8 vCPUs (AMD EPYC, Intel Xeon).", "a search for single sites' forms with the learned potential PET-MAD-S 1.6, which only proposes structures (108 atoms): 192 s on 4 vCPUs (AMD EPYC).", "r²SCAN relaxations of one site, in our DFT code (108 atoms): 112 s on 8 vCPUs (AMD EPYC 9755)."]}